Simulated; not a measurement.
{"formula": "Y4Ag3Al", "space_group": "Pmm2", "property": "orbital make-up of the electronic states", "method": {"name": "r²SCAN, with Löwdin's projections of the states", "program": "our DFT code", "known_error": "In our tests on 61 crystals, our DFT code and VASP agreed within 0.05 eV on a centre and 1 point on a share nine times in ten, but another choice of orbitals often changes a share by 10 to 60% of itself, and typically moves a centre by 0.1 eV, or by 0.3 for an early metal's d and 0.7 for a metal's p."}, "notes": ["Our DFT code projects the states on free atoms' orbitals, made orthogonal by Löwdin's method, and our own script averages over energy, so counts and shares are approximate.", "A shell's centre is the mean energy of the middle 80% of its filled states, over all its element's atoms, and its marks are the means around their 10% and 90% points. Its count includes its share of the bonds, so a formally empty shell has one too.", "Energies are from the Fermi level, and states are counted down to −12 eV, or −17 for Y 4d and Al 3p. A shell may have gaps between its marks, so its centre is a mean and needn't be a level. Weight in a distant band can pull a mark far out, and the centre too.", "Densities of states are of both spins, and are converged to about 5%, except beside narrow peaks and in dips. Those at the Fermi level are averaged over about 0.1 eV, so beside a steep edge they take in its tail.", "The rest of the states lies in shells that aren't named, such as most elements' outer s, or in no orbital, as between the atoms. Most metals' empty p shells aren't projected on, so their neighbours' counts and shares take in part of that weight.", "The d shell of Y is wide enough to take in part of the neighbours' states, so its weight in the filled states and at the Fermi level can be too high."], "caution": "The crystal's structure or ground state is in some doubt; see the notes after the results.", "values": {"filled_shells": {"Y 4d": {"electrons_per_atom": 2.0, "centre_eV": -1.64, "lower_mark_eV": -5.1, "upper_mark_eV": -0.2}, "Ag 4d": {"electrons_per_atom": 9.7, "centre_eV": -5.34, "lower_mark_eV": -5.9, "upper_mark_eV": -4.7}, "Al 3p": {"electrons_per_atom": 2.6, "centre_eV": -1.7, "lower_mark_eV": -4.5, "upper_mark_eV": -0.3}}, "states_at_the_fermi_level_per_eV_per_atom": 0.85, "mean_states_per_eV_per_atom_in_ranges_from_the_fermi_level": {"−1.5 to 0 eV": 0.67, "−0.3 to 0 eV": 0.95, "0 to 0.3 eV": 0.82, "0 to 1.5 eV": 0.9}, "shares_at_the_fermi_level_percent": {"Y 4d": 68, "Al 3p": 10, "Ag 4d": 2, "the rest": 20}, "states_at_the_fermi_level_per_eV_per_atom_of_its_element": {"Y 4d": 1.15, "Ag 4d": 0.05, "Al 3p": 0.67}}, "structure": {"cell": {"a": 3.746, "b": 4.687, "c": 11.267}, "sites": [["Y", "1a", 0, 0, 0], ["Y", "1b", 0, 0.5, 0.2986], ["Y", "1c", 0.5, 0, 0.5067], ["Y", "1d", 0.5, 0.5, 0.7916], ["Ag", "1a", 0, 0, 0.725], ["Ag", "1b", 0, 0.5, 0.571], ["Ag", "1c", 0.5, 0, 0.2215], ["Al", "1d", 0.5, 0.5, 0.0743]], "relaxed_in": "r²SCAN", "starting_structure": "a calculated one from the Alexandria database"}, "ground_state": {"method": "r²SCAN", "program": "our DFT code", "energy_above_hull_meV_per_atom": 42, "magnetic_order": "ferromagnetic", "kind_of_order_is_decided_in_this_method": false}, "notes_on_the_results": {"notes": ["Within 1.5 eV of the Fermi level the density of states, per eV and atom and averaged over about 0.1 eV, is highest (1.02) at +0.60 eV. Within 1.5 eV of the Fermi level it is lowest (0.46) at −0.65 eV.", "The remaining notes are on the crystal's structure and ground state.", "Another structure of this formula, one from Alexandria in space group P4/mmm, lies 36 meV per atom below the crystal.", "The magnetic order is undecided, since the lowest states are too close to rank with confidence. DFT often gives a metal weak moments that the real one lacks, so this one's may not be real."]}, "run_times": {"this_property": ["Our DFT code, r²SCAN single point with density of states, 2 runs (8 atoms, 1,512-point k-mesh for the density of states, spin-polarised): 3.4 min (840 k-points) and 5.4 min (320 k-points) on 16 vCPUs (Intel Xeon)."]}}